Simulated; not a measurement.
{"formula": "SnF4", "space_group": "I4_1/amd", "property": "effective masses", "method": {"name": "r²SCAN without spin–orbit coupling or phonons, as the bare bands' conductivity masses, averaged over each edge's carriers at 300 K", "program": "The DFT code and BoltzTraP2 26.3.1", "known_error": "We have no test on bands as narrow as its holes', whose masses depend strongly on the functional, and whose real carriers often hop as small polarons, while in our tests the electrons' masses of 12 semiconductors were 8% off HSE06's."}, "notes": ["A carrier's mass is the harmonic mean over directions.", "The distance to the next band is the least at one k-point, among the states within 0.1 eV of the edge.", "The remaining notes are on the crystal's structure and ground state.", "The gap of a halide in r²SCAN is typically 25 to 35% too narrow, by our tests."], "structure": {"origin_choice": 2, "cell": {"a": 6.36, "c": 5.83}, "sites": [["Sn", "4a", 0, 0.75, 0.125], ["F", "16h", 0, 0.0574, 0.1915]], "relaxed_in": "r²SCAN", "starting_structure": "a calculated one from the Open Quantum Materials Database"}, "values": {"electron_mass_mₑ": 0.48, "electron_masses_by_direction_mₑ": {"in the ab plane": 0.43, "along c": 0.66}, "electron_density_of_states_mass_mₑ": 0.49, "effective_density_of_conduction_states_at_300_K_per_cm3": 8.5e+18, "conduction_bottom_at": "Γ", "distance_to_the_next_conduction_band_eV": 3.23, "hole_mass_mₑ": 5.3, "hole_masses_by_direction_mₑ": {"in the ab plane": 17, "along c": 2.2}, "hole_density_of_states_mass_mₑ": 8.3, "effective_density_of_valence_states_at_300_K_per_cm3": 6e+20, "valence_top_at": "Γ", "distance_to_the_next_valence_band_eV": 0.0}, "ground_state": {"method": "r²SCAN", "program": "dft", "energy_above_hull_meV_per_atom": 7, "magnetic_order": "none"}, "notes_on_the_results": {"notes": ["The remaining notes are on the crystal's structure and ground state.", "The crystal lies 7 meV per atom above another structure of this formula, a measured one (COD 1528582) in space group I4/mmm."]}, "run_times": {"this_property": ["r²SCAN single point with band energies, 3 runs (10 atoms, 72 k-points): from 5 s (bands at 3 k-points) to 17 s (bands at 194 k-points) on 4 vCPUs (AMD EPYC), summing to 29 s.", "r²SCAN single point with band energies, 3 runs (10 atoms, 72 k-points): from 8 s (bands at 320 k-points) to 10 s (bands at 271 k-points) on 16 vCPUs (AMD EPYC), summing to 26 s.", "BoltzTraP2, band interpolation and Boltzmann transport (10 atoms, 6 bands, 499 irreducible k-points): 30 s on 4 vCPUs (Intel Xeon).", "Together these used 11 vCPU-minutes."]}}